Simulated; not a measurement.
{"formula": "PrPt", "space_group": "Cmcm", "property": "surface energy and work function", "of": {"face": "(1 1 0)", "termination": "Pt, with Pr at 1.03 Å beneath it as cut"}, "method": {"name": "r²SCAN on a slab", "program": "our DFT code", "known_error": "In our r²SCAN tests, work functions were 0.2 eV too low on average and up to 0.7 (37 faces of 16 crystals), and five elements' mean surface energies within 21% of measurement; compounds' are untested."}, "notes": ["The surface stress is rough: in our test on one face of a metal, it went from 0.8 to 1.9 N/m with the mesh and the thickness.", "The cut breaks 22.6 Pr–Pt (3.07 to 3.15 Å), 15.1 Pr–Pr (3.90 to 3.96 Å) and 7.5 Pt–Pt (2.98 Å) bonds per nm², for the two new faces together.", "The slab is bare and stoichiometric. A learned potential (PET-OMat) chose its cut and starting positions, from which r²SCAN relaxed it. A reconstruction may have been missed, and no other thickness was tried.", "The values leave out spin–orbit coupling.", "The remaining notes are on the crystal's structure and ground state.", "Pr is calculated as trivalent, with its 4f electrons held in the core, so their moment and levels are left out. Its PAW file is pslibrary's, regenerated with an added f projector that was set by agreement with VASP.", "The ground state's values with spin–orbit coupling are our DFT code's without it, plus the changes that VASP finds in r²SCAN, since our DFT code can't add it with our PAW files that hold 4f electrons in the core."], "caution": "The crystal's structure or ground state is in some doubt; see the notes after the results.", "values": {"surface_energy_J_per_m2": 1.15, "work_function_eV": 3.73, "tensile_surface_stress_averaged_over_directions_N_per_m": 0.7, "outer_atoms_move_out_from_slab_middle_A": {"Pt": -0.28}}, "structure": {"cell": {"a": 3.955, "b": 10.936, "c": 4.563}, "sites": [["Pr", "4c", 0, 0.137, 0.25], ["Pt", "4c", 0, 0.4126, 0.25]], "relaxed_in": "r²SCAN", "starting_structure": "a calculated one from the Materials Project", "slab": {"atoms": 16, "thickness_A": 14.9, "surface_cell": {"a": 4.56, "b": 5.81, "gamma": 90.0}}}, "ground_state": {"method": "r²SCAN", "program": "our DFT code", "energy_above_hull_meV_per_atom": 5, "magnetic_order_without_4f_moments": "none"}, "notes_on_the_results": {"notes": ["Another cut of this face gives 1.22 J/m².", "The remaining notes are on the crystal's structure and ground state.", "The crystal lies 5 meV per atom above another structure of this formula, one from the Materials Project in space group Pnma."]}, "run_times": {"this_property": ["The learned potential PET-OMat, first guess at the structure, which DFT may not use (4 atoms): 12 s on 4 vCPUs (AMD EPYC).", "The learned potential PET-OMat, screening and relaxations of candidate slabs, 3 runs (at most 112 atoms): from 25 s (1 face) to 93 s (13 faces) on 16 vCPUs (AMD EPYC), summing to 2.5 min.", "Our DFT code, r²SCAN relaxation in a fixed cell, 4 runs (cell with vacuum, 4 steps): from 22 s (12 atoms, 100 k-points) to 27 s (16 atoms, 56 k-points) on 16 vCPUs (AMD EPYC), summing to 98 s.", "Our DFT code, r²SCAN single point, 4 runs (cell with vacuum): from 17 s (12 atoms, 196 k-points) to 30 s (16 atoms, 120 k-points) on 16 vCPUs (AMD EPYC), summing to 93 s.", "Our DFT code, r²SCAN single point, 3 runs (4 atoms): from 28 s (2,940 k-points) to 40 s (2,160 k-points) on 4 vCPUs (AMD EPYC), summing to 1.8 min.", "Together these used 98 vCPU-minutes.", "These runs were for 4 cuts of its faces together."]}}